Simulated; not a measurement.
{"formula": "YCuP2", "space_group": "P4/nmm", "property": "optical response and colour of a metal", "method": {"name": "r²SCAN", "program": "dft", "known_error": "In our tests on 21 metals, its reflectance near 633 nm missed the measured one by 4 percentage points in the median, but by 19 to 28 in copper, TiN and AuAl₂, and in an earlier test by 38 in VN."}, "notes": ["The spectrum is that of independent particles, without local fields or spin–orbit coupling. The free electrons' damping isn't calculated, but taken as 0.1 eV. The transitions between bands are smeared by 0.1 eV, and their lifetimes, which would smooth peaks and dips, are left out.", "A reflectance is a flat surface's at normal incidence, and the colour is that of its mirror reflection in daylight. They and ε are means over polarisations. The film is free-standing and has that mean ε, and the sunlight is AM1.5G. The sphere is far smaller than the wavelength, and a value for a range is a mean over photon energy. The dip is the lowest clear local minimum from 390 to 750 nm, and its place is only rough.", "r²SCAN puts the filled d bands of Cu too high, so any transitions from them begin too low, in a true metal by some tenths of an eV.", "The lowest plasmon is taken as the first energy at which ε₁ rises through zero with an ε₂ under 2, or under 5 if that zero is sharp. The strongest peak of energy loss can lie far higher. Over 8 eV ε₁ often grazes zero, so the plasmon can be many eV wide, and another zero could have counted. Its energy hasn't been tested against measurement.", "The remaining notes are on the crystal's structure and ground state.", "A real form can lie above another if it is made at high pressure or temperature. DFT can also misrank two forms, as r²SCAN puts rutile above anatase, and hcp Co above bcc."], "caution": "The crystal's structure or ground state is in some doubt; see the notes after the results.", "structure": {"origin_choice": 2, "cell": {"a": 3.716, "c": 9.772}, "sites": [["Y", "2c", 0.25, 0.25, 0.2688], ["Cu", "2a", 0.75, 0.25, 0], ["P", "2b", 0.75, 0.25, 0.5], ["P", "2c", 0.25, 0.25, 0.8478]], "relaxed_in": "r²SCAN", "starting_structure": "a measured one from the Crystallography Open Database"}, "values": {"unscreened_plasma_energy_of_free_electrons_eV": 5.2, "least_unscreened_plasma_energy_over_polarisations_eV": 1.18, "polarisation_of_plasmon_and_onset": "across c", "lowest_plasmon_eV": 17.69, "interband_onset_eV": null, "reflectance_percent": {"450 nm": 36, "550 nm": 42, "633 nm": 44, "650 nm": 45}, "permittivity_at_633_nm": {"ε1": 3.3, "ε2": 11}, "dip_in_reflectance": {"wavelength_nm": 470, "reflectance_percent": 36}, "interband_ε2": {"0.5 eV": 21, "0.75 eV": 21, "1 eV": 12, "1.25 eV": 10, "1.5 eV": 12, "2 eV": 11, "3 eV": 12, "5 eV": 7.9}, "colour_CIELAB": {"L*": 70, "a*": 0, "b*": 6, "C*": 6}, "sunlight_absorbed_by_an_opaque_piece_percent": 48, "daylight_through_a_10_nm_film_percent": 38, "width_of_hyperbolic_range_eV": 1.02, "absorption_of_a_small_sphere_in_water_um2_per_um3": {"400 to 700 nm": 16, "700 to 1350 nm": 6.7}, "mean_interband_ε2_from_800_to_2500_nm": 15}, "ground_state": {"method": "r²SCAN", "program": "dft", "energy_above_hull_meV_per_atom": 29, "magnetic_order": "none"}, "notes_on_the_results": {"notes": ["The free electrons' plasma energy is 5.20 eV (6.3 across c and 1.2 along c). The plasmon is given for light polarised across c, where the crystal conducts best. That polarisation's ε₁ first rises through zero at 2.05 eV, but with an ε₂ of 10 that is too damped to count as a plasmon. The lowest zero that is sharp, or has little loss, is the plasmon at 17.69 eV.", "Up to 8 eV, the mean ε₂ of the transitions between bands has local peaks of 23 at 0.6 eV and 15 at 4.0 eV. For light polarised across c, the ε₂ of the transitions between bands is already over 1 at 0.3 eV, the lowest energy that is looked at, so no onset is given. A clear window, in which it stays under 1 just above the plasmon, is looked for only where the plasmon lies under 5 eV.", "At 633 nm, by axis, ε is −1.1 + 10i across c and 12 + 14i along c. Depending on the polarisation, it reflects 45% across c and 42% along c, a contrast of 2 points by the unrounded values.", "Between 0.5 and 5 eV, a small sphere of it in water absorbs with its most prominent peak at 2.44 eV, where its cross-section for each volume is 19 μm² per μm³ and ε is 1.3 + 8.7i for the polarisation that absorbs most. By 5 eV that cross-section has risen further, to 59. The sphere's plasmon needs ε₁ near −3.5 and a small ε₂.", "From 0.3 eV, the lowest energy that is looked at, to 1.32 eV the crystal is hyperbolic: ε₁ is negative for one polarisation and positive for another, and in both larger in size than ε₂. The loss matters least at 0.92 eV, where ε is −41 + 22i across c and 17 + 9.7i along c. Its upper end is set by the negative ε₁, and just beyond it ε is −11 + 11i across c.", "The remaining notes are on the crystal's structure and ground state.", "The crystal's relaxation began in space group Cmme with 8 atoms in the primitive cell, and ended within 0.03 Å of the higher symmetry of space group P4/nmm.", "Another structure of this formula, one built by analogy in space group Pnma, lies 18 meV per atom below the crystal."]}, "run_times": {"this_property": ["r²SCAN single point with independent-particle optics (8 atoms, 432 k-points, 51 empty bands): 6.4 min on 4 vCPUs (AMD EPYC)."]}}